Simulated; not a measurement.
{"formula": "LiNO3·3H2O", "space_group": "Cmcm", "property": "Bader charges", "method": {"name": "r²SCAN+rVV10, with Bader's analysis of the density", "program": "our DFT code", "known_error": "In our tests on over 100 crystals, our DFT code's and VASP's mean charges of an element differed by 0.01 e in the median, and by about 0.3 e at most, in perchlorates, where our DFT code's match a calculation with all the electrons."}, "notes": ["Sites are numbered by element in the order of the structure's list, and are given only where an element's atoms differ by 0.05 e or more.", "A Bader charge is not an oxidation state: in a salt it's usually smaller, and in an alloy it also counts how the atoms share the space.", "Our own script averages the atoms' charges, and gives any maximum of the density on a bond between two like atoms of a non-metal or metalloid to those atoms.", "The remaining notes are on the crystal's structure and ground state.", "The gap in r²SCAN+rVV10 is typically 20 to 30% too narrow, by our tests."], "structure": {"cell": {"a": 6.492, "b": 12.566, "c": 5.933}, "sites": [["Li", "4a", 0, 0, 0], ["N", "4c", 0, 0.2161, 0.25], ["H", "8f", 0, 0.3056, 0.6195], ["H", "8g", 0.186, 0.5408, 0.25], ["H", "8g", 0.2041, 0.4171, 0.25], ["O", "4c", 0, 0.3168, 0.25], ["O", "4c", 0, 0.6476, 0.25], ["O", "8f", 0, 0.1684, 0.066], ["O", "8g", 0.2152, 0.982, 0.25]], "relaxed_in": "r²SCAN+rVV10", "starting_structure": "a measured one from the Crystallography Open Database"}, "values": {"mean_charges_e": {"Li": 0.91, "N": 0.9, "H": 0.63, "O": -0.93}, "charges_of_unlike_sites_e": {"O1": -0.64, "O2": -1.23, "O3": -0.57, "O4": -1.28}, "mean_basin_volumes_Å3": {"Li": 2.9, "N": 5.9, "H": 1.9, "O": 16.8}}, "ground_state": {"method": "r²SCAN+rVV10", "program": "our DFT code", "energy_above_hull_meV_per_atom": 1, "magnetic_order": "none"}, "notes_on_the_results": {"notes": ["The remaining notes are on the crystal's structure and ground state.", "Its volume ends 7% smaller than in the measured structure from which it began. The calculation leaves out thermal and zero-point expansion."]}, "run_times": {"this_property": ["Our DFT code, r²SCAN+rVV10 single point with Bader charges (28 atoms, 160 k-points): 8 s on 16 vCPUs (AMD EPYC)."]}}